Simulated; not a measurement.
{"formula": "La4SiTe2S", "space_group": "P2/m", "property": "relaxed structure and formation energy", "method": {"name": "r²SCAN+rVV10", "program": "dft"}, "notes": ["A learned potential took the relaxation's first steps, and DFT finished it. No distortion of lower symmetry was looked for, except any that an order of spins or orbitals brings, so the crystal may be unstable against one.", "The values with spin–orbit coupling rest on a further run, with no atom moved. All the others leave it out.", "The hull is built from a list of measured and predicted phases of these elements, in the same method. Most of those were relaxed by a learned potential and then loosely by DFT, which in a few left the potential's cell as it was.", "The states at the Fermi level are averaged over about 0.1 eV.", "A label such as La1 counts that element's sites, in the structure's order.", "The formation energy is relative to double hcp La, diamond Si, trigonal Te and orthorhombic S₈.", "Our list of phases has no other structure of this formula, so none was compared."], "values": {"formation_energy_eV_per_atom": -1.787, "energy_above_hull_meV_per_atom": 11, "cohesive_energy_eV_per_atom": 5.51, "band_gap_eV": 0.0, "states_at_fermi_level_per_eV_per_atom": 0.42, "unenhanced_sommerfeld_coefficient_mJ_per_K2_per_mol_of_atoms": 0.99, "density_g_per_cm3": 5.88, "volume_Å3_per_atom": 30.77, "magnetic_order": "none", "formation_energy_with_spin_orbit_eV_per_atom": -1.785, "band_gap_with_spin_orbit_eV": 0.0, "states_at_fermi_level_with_spin_orbit_per_eV_per_atom": 0.42, "dimensions_of_bonding": 3, "is_polar": false, "nearest_neighbours_Å": {"La–Si": 2.99, "La–S": 3.01, "La–Te": 3.26}, "neighbours": {"La1": "1 Si at 2.99 Å, 2 S at 3.01 Å and 3 Te (2 at 3.27 and 1 at 3.29 Å)", "La2": "2 Si at 3.01 Å, 1 S at 3.02 Å and 3 Te at 3.26 Å", "Si": "6 La (2 at 2.99 and 4 at 3.01 Å) [octahedron, angles 86 to 94°]", "Te1": "6 La (2 at 3.26 and 4 at 3.27 Å)", "Te2": "6 La (4 at 3.26 and 2 at 3.29 Å)", "S": "6 La (4 at 3.01 and 2 at 3.02 Å)"}, "lowest_mixture_of_other_formulas": [{"formula": "La3SiTe2", "space_group": "Fddd", "share_of_atoms": 0.75, "formation_energy_eV_per_atom": -1.576, "structure_is_from": "Alexandria"}, {"formula": "LaS", "space_group": "Fm-3m", "share_of_atoms": 0.25, "formation_energy_eV_per_atom": -2.466, "structure_is_from": "the Materials Project"}], "energy_above_that_mixture_meV_per_atom": 11}, "structure": {"cell": {"a": 7.552, "b": 4.392, "c": 7.848, "beta": 108.98}, "sites": [["La", "2m", 0.2579, 0, 0.7805], ["La", "2n", 0.2401, 0.5, 0.2218], ["Si", "1a", 0, 0, 0], ["Te", "1f", 0, 0.5, 0.5], ["Te", "1g", 0.5, 0, 0.5], ["S", "1e", 0.5, 0.5, 0]], "relaxed_in": "r²SCAN+rVV10", "before_relaxation": {"source": "a calculated one from the Alexandria database", "space_group": "P2/m", "cell": {"a": 7.562, "b": 4.399, "c": 7.873, "beta": 108.94}, "sites": [["La", "2m", 0.2588, 0, 0.7816], ["La", "2n", 0.2399, 0.5, 0.2211], ["Si", "1a", 0, 0, 0], ["Te", "1f", 0, 0.5, 0.5], ["Te", "1g", 0.5, 0, 0.5], ["S", "1e", 0.5, 0.5, 0]]}}, "notes_on_the_results": {"notes": ["Through its 3 Te and 2 S, La1 shares edges with 8 La, and corners with 9 La (La–S/Te–La 84 to 180°). Through its 3 Te and 1 S, La2 shares edges with 5 La, and corners with 10 La (La–S/Te–La 84 to 180°). That count leaves out Si.", "No lower state came from starting with parallel spins."], "on_the_method": {"known_error": "On compounds with a large volume per atom in our tests, it missed measured formation enthalpies by 0.06 eV per atom and volumes by 1.7% on average. Its competing phases and elements may have used any of our builds. Put on one zero, their energies agreed within 0.13 meV per atom in nine of ten, but about one magnetic run in fifty ended in another state."}}, "run_times": {"relaxation_and_ground_state": ["The learned potential PET-MAD, first guess at the structure, which DFT may not use (8 atoms): 13 s on 4 vCPUs (AMD EPYC).", "r²SCAN+rVV10 single point, 2 runs (8 atoms): 12 s (140 k-points, light settings) and 20 s (36 k-points, spin-polarised) on 4 vCPUs (AMD EPYC).", "r²SCAN+rVV10 single point, 3 runs (8 atoms): from 9 s (140 k-points, spin-polarised, light settings) to 14 s (384 k-points) on 16 vCPUs (AMD EPYC), summing to 34 s.", "r²SCAN+rVV10 relaxation (8 atoms, 144 k-points, 5 steps): 16 s on 16 vCPUs (AMD EPYC).", "r²SCAN+rVV10 single point with band energies (8 atoms, 200 k-points, bands at 269 k-points): 16 s on 16 vCPUs (AMD EPYC).", "r²SCAN+rVV10 single point with density of states (8 atoms, 80 k-points, 640-point k-mesh for the density of states): 11 s on 16 vCPUs (AMD EPYC).", "r²SCAN+rVV10+SOC single point with density of states (8 atoms, 80 k-points, 640-point k-mesh for the density of states): 52 s on 16 vCPUs (AMD EPYC).", "Together these used 37 vCPU-minutes."]}}